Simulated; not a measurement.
{"formula": "Fe2TiSi", "space_group": "Fm-3m", "property": "point defect", "of": {"defect": "Si vacancy"}, "method": {"name": "DD-RSH-CAM supercell at one k-point, with the atoms held where r²SCAN left them after a search in PBEsol, and corrected for its size", "program": "VASP 6.6.1, with our DFT code for the band gap and the permittivities, and pydefect 0.10.1 for the correction", "known_error": "This sort of defect wasn't checked systematically, but donors' levels deeper than 0.1 eV were 0.4 eV from measured ones on average, and anion vacancies' 0.2 eV."}, "notes": ["Charges from +2 to −4 were calculated, in a supercell of 64 atoms whose images lie 9.8 Å apart. There, at one mean-value k-point, away from Γ, VASP relaxed ten defect structures with PBEsol, and then, with r²SCAN, the best at each charge that the defect held. A relaxation stops, often at its first step in the second functional, once it is predicted to gain under 4 meV more in the first or 8 meV in the second, and that gain is counted. One that runs out of steps may have up to 50 meV left. The size correction (after Kumagai and Oba) uses a static permittivity of 49.", "VASP then ran DD-RSH-CAM on one of the defect's structures and on the perfect cell, with the atoms held. Those are the states that were stable in r²SCAN or might become so, and the hybrid hasn't tested any other charge. The valence-band top is the perfect cell's highest level, moved by r²SCAN's step from its k-point to the true top, and the gap of 1.8 eV is DD-RSH-CAM's by our DFT code. DD-RSH-CAM's share of exact exchange falls from 100% at short range to 4% at long range, which is the inverse of the crystal's electronic permittivity, and is half way between at 0.3 Å. Where a band edge is made of d levels whose shell isn't full, DD-RSH-CAM's gap can be far too wide: by 1 to 3 eV in the monoxides from MnO to NiO (Liu et al., 2020, J. Phys.: Condens. Matter 32, 015502). In our tests it is 0.7 eV too wide in TiO₂, whose shell is empty, and in LiCoO₂, whose cobalt has no moment, it is 6.5 eV where HSE06 gives 4.2.", "The remaining notes are on the crystal's structure and ground state.", "In an intermetallic compound, boride, carbide or silicide of a transition metal, the gap in r²SCAN can be too wide as well as too narrow."], "caution": "Some of these results are doubtful; see the notes after them.", "values": {"host_band_gap_eV": 1.8, "stable_charges": null, "transition_levels": [{"charges": "0/-1", "above_valence_band_eV": null, "below_conduction_band_eV": null}, {"charges": "-1/-2", "above_valence_band_eV": null, "below_conduction_band_eV": null}, {"charges": "-2/-3", "above_valence_band_eV": null, "below_conduction_band_eV": null}, {"charges": "-3/-4", "above_valence_band_eV": null, "below_conduction_band_eV": null}]}, "structure": {"cell": {"a": 5.644}, "sites": [["Fe", "8c", 0.25, 0.25, 0.25], ["Ti", "4a", 0, 0, 0], ["Si", "4b", 0.5, 0.5, 0.5]], "relaxed_in": "r²SCAN", "starting_structure": "a calculated one from the Materials Cloud three-dimensional crystals database, as copied in the data set Massive Atomic Diversity"}, "ground_state": {"method": "r²SCAN", "program": "our DFT code", "energy_above_hull_meV_per_atom": 0, "magnetic_order": "none"}, "notes_on_the_results": {"notes": ["In a hybrid, at least one of this crystal's defects came out stable throughout the gap with its spin spread over many atoms. So the host's own atoms probably take moments in any cell that has spin, which then lies far too low beside those that were run without it. No charge or level here is settled.", "As the Fermi level rises through the gap, the defect's charge seems to go from 0 to −1, then −2, then −3, then −4. (0/−1) isn't settled: at a charge of 0, a further hole may well be held like the one before it, but this method can't show by how much. (−1/−2) isn't settled: at a charge of −1, a further hole may well be held like the one before it, but this method can't show by how much. (−2/−3) isn't settled: at a charge of −2, a further hole may well be held like the one before it, but this method can't show by how much. (−3/−4) isn't settled: at a charge of −3, its hole might trap itself in so polar a crystal, and no distortion that would trap it was calculated. It isn't known whether the defect can turn positive.", "Counting from the valence-band top, the study from r²SCAN's energies, in HSE06's gap of 1.9 eV, has (0/−1) not settled; (−1/−2) not settled; (−2/−3) not settled; (−3/−4) not settled. Not all of that study's levels are settled.", "At a charge of −4, its 8 nearest Fe (at first 2.44 Å away) move about 0.05 Å outwards, and its 6 nearest Ti (at first 2.82 Å away) move about 0.05 Å inwards."]}, "run_times": {"this_property": ["Our DFT code, r²SCAN DFPT permittivity and Born charges with their ground state (4 atoms, 8×8×8 k-mesh, further k-points of its own for the field's response): 12 s on 4 vCPUs (AMD EPYC).", "Our DFT code, RPA@r²SCAN dielectric matrix at one q-point with its ground state (4 atoms, 2×2×2 k-mesh, 404 empty bands, 150 eV screening cutoff): 3 s on 4 vCPUs (AMD EPYC).", "Our DFT code, DD-RSH-CAM single point (4 atoms, 7×7×7 k-mesh): 16 s on 16 vCPUs (AMD EPYC).", "Our DFT code, DD-RSH-CAM's screened stand-in single point with band energies (4 atoms, 7×7×7 k-mesh, bands at 1 k-point): 25 s on 16 vCPUs (AMD EPYC).", "Our DFT code, r²SCAN single point (4 atoms, 6×6×6 k-mesh): 4 s on 4 vCPUs (AMD EPYC).", "Our DFT code, HSE06 single point with band energies (4 atoms, 7×7×7 k-mesh, bands at 1 k-point): 14 s on 16 vCPUs (AMD EPYC).", "Our DFT code, r²SCAN single point with band energies (4 atoms, 432 k-points, bands at 4 k-points): 4 s on 4 vCPUs (AMD EPYC).", "Our DFT code, r²SCAN DFPT Γ-point phonons, permittivity and Born charges with their ground state (4 atoms, 8×8×8 k-mesh, further k-points of its own for the field's response): 17 s on 4 vCPUs (AMD EPYC).", "pydefect, finite-size charge corrections, 11 runs: 2 to 4 s each on 4 vCPUs, summing to 27 s.", "Its runs, timed or not, include those on the perfect crystal, and the semilocal search for the defect's structures."]}}